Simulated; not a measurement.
{"formula": "K2LiIrF6", "space_group": "Fm-3m", "property": "spin–orbit splittings at the band edges", "method": {"name": "r²SCAN with spin–orbit coupling", "program": "dft", "known_error": "In our tests on 11 semiconductors with no atom heavier than tellurium, r²SCAN's split-off energies were typically 5% under the measured ones (in Carrier and Wei, arXiv:cond-mat/0403409), while its gaps are usually too narrow, and its spin splittings have had only one test against measurement (Sakano et al., arXiv:1205.3005)."}, "notes": ["The bands, and so the gap, were made self-consistent with spin–orbit coupling, with no atom moved.", "The crystal has an inversion, which with time reversal keeps every level twofold, so no band's spins are split.", "The remaining notes are on the crystal's structure and ground state.", "In our tests on compounds of Rh, Ir, Pd, Pt or Au with oxygen or a halogen, the gap in r²SCAN was typically 30 to 50% narrower than HSE06's, which may itself be too wide.", "With spin–orbit coupling a gap in r²SCAN is usually too narrow, so it needn't be nearer the real one than the gap without."], "structure": {"cell": {"a": 8.062}, "sites": [["K", "8c", 0.25, 0.25, 0.25], ["Li", "4a", 0, 0, 0], ["Ir", "4b", 0.5, 0.5, 0.5], ["F", "24e", 0.2503, 0, 0]], "relaxed_in": "r²SCAN", "starting_structure": "a calculated one from the Materials Project"}, "values": {"r²SCAN_gap_without_the_coupling_eV": 2.93, "r²SCAN_gap_with_the_coupling_eV": 2.66, "valence_top_at": "X", "conduction_bottom_at": "X", "valence_split_off_energy_eV": 0.74, "valence_spin_splitting_meV": 0, "valence_spin_splitting_coefficient_α_eV_Å": 0, "conduction_spin_splitting_meV": 0, "conduction_spin_splitting_coefficient_α_eV_Å": 0}, "ground_state": {"method": "r²SCAN", "program": "dft", "energy_above_hull_meV_per_atom": 0, "magnetic_order": "none"}, "notes_on_the_results": {"notes": ["Without the coupling, the valence edge at W has three levels within 146 meV. With it, the second pair of levels there lies 709 meV lower than the first, and the third 795 meV lower. That fits one threefold level which the crystal field has split, with a split-off energy of 742 meV, though the levels' orbitals weren't examined. The coupling has the reverse of its sign in p orbitals, so papers often give this energy a minus sign.", "Without the coupling, the conduction edge isn't a threefold level that lies clear of the other bands, so it gets no split-off energy."]}, "run_times": {"this_property": ["r²SCAN+SOC single point with band energies (10 atoms, 4×4×4 k-mesh, with a search for the band edges over many further k-points): 4 s on 16 vCPUs (AMD EPYC)."]}}